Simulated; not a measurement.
{"formula": "Cs3LuSb2O6", "space_group": "P-3m1", "property": "electric field gradients and quadrupole couplings", "method": {"name": "r²SCAN", "program": "dft", "known_error": "In our tests on 74 crystals, 83 quadrupole couplings of various elements lay typically 10% from the measured ones, and within 25% four times in five, though small ones can be far off."}, "notes": ["The gradients are for atoms at rest. Vzz is the tensor's principal value of largest size. A coupling is the size of eQVzz/h, for the isotope's tabulated quadrupole moment Q (Stone, IAEA, INDC(NDS)-0833, 2021). A site's number counts its element's sites in the structure's order.", "Spin–orbit coupling is left out, which can move the gradients at and beside Lu and Sb. In our tests it moved some heavy elements' by next to nothing, and Bi's in Bi₂Se₃ by over half.", "The remaining notes are on the crystal's structure and ground state.", "The gap in r²SCAN is typically 20 to 30% too narrow, by our tests."], "values": {"sites": {"Cs1": {"Vzz_1e21_V_per_m2": -17.7, "asymmetry": 0.0, "isotope": "133Cs", "quadrupole_coupling_size_MHz": 1.47, "highest_NQR_line_MHz": 0.314}, "Cs2": {"Vzz_1e21_V_per_m2": 13.7, "asymmetry": 0.0, "isotope": "133Cs", "quadrupole_coupling_size_MHz": 1.14, "highest_NQR_line_MHz": 0.244}, "Lu": {"Vzz_1e21_V_per_m2": 4.15, "asymmetry": 0.0, "isotope": "175Lu", "quadrupole_coupling_size_MHz": 351, "highest_NQR_line_MHz": 75.1}, "Sb": {"Vzz_1e21_V_per_m2": -28.8, "asymmetry": 0.0, "Vzz_axis": "along c", "isotope": "121Sb", "quadrupole_coupling_size_MHz": 378, "highest_NQR_line_MHz": 113}, "O": {"Vzz_1e21_V_per_m2": 8.74, "asymmetry": 0.02, "isotope": "17O", "quadrupole_coupling_size_MHz": 5.41, "highest_NQR_line_MHz": 1.62}}}, "structure": {"cell": {"a": 6.206, "c": 7.861}, "sites": [["Cs", "1a", 0, 0, 0], ["Cs", "2d", "1/3", "2/3", 0.3211], ["Lu", "1b", 0, 0, 0.5], ["Sb", "2d", "1/3", "2/3", 0.7747], ["O", "6i", 0.172, 0.828, 0.663]], "relaxed_in": "r²SCAN", "starting_structure": "a guess, made by putting other elements into another crystal's structure, and relaxing or resizing it with learned potentials"}, "ground_state": {"method": "r²SCAN", "program": "dft", "energy_above_hull_meV_per_atom": 0, "magnetic_order": "none"}, "notes_on_the_results": {"notes": ["By Löwdin's projections, Sb's p orbital along the axis of Vzz holds 0.96 electrons, and the two across it 0.57 each on average. These counts move charge from anions to cations, so they compare only between sites with like neighbours, and to about 0.03 electron. In our tests such counts followed large changes of a gradient, but not always those of about 10%."]}, "run_times": {"this_property": ["r²SCAN single point with electric field gradients (12 atoms, 144 k-points): 20 s on 4 vCPUs (Intel Xeon).", "r²SCAN single point (12 atoms, 144 k-points): 20 s on 4 vCPUs (Intel Xeon).", "Together these used 2.7 vCPU-minutes."]}}